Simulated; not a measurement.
{"formula": "Y2Ru2Ga2C", "space_group": "C2/m", "property": "plasma frequency and Fermi velocity", "method": {"name": "r²SCAN", "program": "The DFT code and BoltzTraP2 26.3.1", "known_error": "In our tests on 28 metals, its plasma frequencies missed the measured ones by 13% in the median and were mostly too high, most of all in the magnets Fe and FeSn, at 1.7 and 2.6 times the measured."}, "notes": ["BoltzTraP2 interpolated the bands from 485 irreducible k-points. The sums over the Fermi surface are at 300 K, without spin–orbit coupling. The plasma frequency is Drude's, unscreened. All electrons are taken to have one mean free path λ, which isn't calculated. Correlations that make electrons heavier are left out."], "values": {"plasma_frequency_eV": 3.32, "rms_fermi_velocity_1e5_m_per_s": 4.41, "resistivity_times_mean_free_path_1e-16_ohm_m2": 20.9, "lowest_plasma_frequency_eV": 2.12, "highest_plasma_frequency_eV": 4.26, "resistivity_times_mean_free_path_along_best_axis_1e-16_ohm_m2": 13.4, "resistivity_times_mean_free_path_along_worst_axis_1e-16_ohm_m2": 46.3}, "structure": {"cell": {"a": 11.037, "b": 4.07, "c": 7.029, "beta": 128.22}, "sites": [["Y", "4i", 0.4383, 0, 0.7091], ["Ru", "4i", 0.1983, 0, 0.0937], ["Ga", "4i", 0.1514, 0, 0.6949], ["C", "2a", 0, 0, 0]], "relaxed_in": "r²SCAN", "starting_structure": "a calculated one from the Alexandria database"}, "ground_state": {"method": "r²SCAN", "program": "dft", "energy_above_hull_meV_per_atom": 0, "magnetic_order": "none"}, "notes_on_the_results": {"notes": ["The plasma frequency is 4.26 eV along b, 3.24 at 9° from the normal to the bc plane and 2.12 at 9° from c, with a root mean square of 3.32. On their own k-mesh, these sums have 0.39 states per eV and atom at the Fermi level.", "The resistivity times λ is 13.4 × 10⁻¹⁶ Ω m² along b, 21.2 at 14° from the normal to the bc plane and 46.3 at 14° from c, with a harmonic mean of 20.9."]}, "run_times": {"this_property": ["r²SCAN single point with band energies, 3 runs (7 atoms, 360 k-points): from 8 s (bands at 485 k-points) to 13 s (bands at 320 k-points) on 16 vCPUs (AMD EPYC), summing to 30 s.", "BoltzTraP2, band interpolation and Boltzmann transport, 2 runs (7 atoms, 4 bands): 3 s (163 irreducible k-points) and 4 s (485 irreducible k-points) on 4 vCPUs (AMD EPYC).", "Together these used 8.5 vCPU-minutes."]}}